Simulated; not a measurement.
{"formula": "Ca2RhAg3", "space_group": "R-3m", "property": "electric field gradients and quadrupole couplings", "method": {"name": "r²SCAN", "program": "dft", "known_error": "In our tests on 74 crystals, 83 quadrupole couplings of various elements lay typically 10% from the measured ones, and within 25% four times in five, though small ones can be far off."}, "notes": ["The gradients are for atoms at rest. Vzz is the tensor's principal value of largest size. A coupling is the size of eQVzz/h, for the isotope's tabulated quadrupole moment Q (Stone, IAEA, INDC(NDS)-0833, 2021)."], "caution": "Some of these results are doubtful; see the notes after them.", "structure": {"cell": {"a": 5.505, "c": 14.012}, "sites": [["Ca", "6c", 0, 0, 0.3715], ["Rh", "3a", 0, 0, 0], ["Ag", "9d", 0.5, 0, 0.5]], "relaxed_in": "r²SCAN", "starting_structure": "a guess, made by putting other elements into another crystal's structure, and relaxing or resizing it with learned potentials"}, "values": {"sites": {"Ca": {"Vzz_1e21_V_per_m2": 0.9, "asymmetry": 0.0, "Vzz_axis": "along c (towards a neighbouring Ca)", "isotope": "43Ca", "quadrupole_coupling_size_MHz": 0.888, "highest_NQR_line_MHz": 0.19}, "Rh": {"Vzz_1e21_V_per_m2": -8.33, "asymmetry": 0.0}, "Ag": {"Vzz_1e21_V_per_m2": -12.4, "asymmetry": 0.2}}}, "ground_state": {"method": "r²SCAN", "program": "dft", "energy_above_hull_meV_per_atom": 28, "magnetic_order": "none"}, "notes_on_the_results": {"notes": ["At Rh and Ag, a coarser mesh of k-points may change the gradient by up to a quarter, or by 0.04 × 10²¹ V/m² where it is small."]}, "run_times": {"this_property": ["r²SCAN single point with electric field gradients (6 atoms, 15×15×15 k-mesh): 13 s on 16 vCPUs (AMD EPYC).", "r²SCAN single point with electric field gradients (6 atoms, 12×12×12 k-mesh): 24 s on 4 vCPUs (AMD EPYC).", "Together these used 5.1 vCPU-minutes."]}}